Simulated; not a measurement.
{"material": "amorphous Si₇₈B₂₂ oxynitride with 58% N", "family": "silicate glasses and oxynitrides", "design": {"base": "Si", "second": "B", "second_percent": 22, "third": null, "third_percent": 0, "fourth": null, "fourth_percent": 0, "nitrogen": 58}, "nominal_atomic_percent": {"B": 8.92, "N": 34.47, "O": 24.96, "Si": 31.64}, "method": "One cell of this glass, which learned potentials quenched from the melt and DFT then relaxed. One cell's values scatter about the glass's. Springs kept the hot anions from pairing. So fast a quench leaves more disorder than a real glass has, and the composition may really crystallise or unmix. VASP then calculated the cells in r²SCAN+rVV10 at one k-point, without spin. A cell counts as relaxed if no force is over 0.15 eV/Å. A learned potential proposes how the ions follow a strain or a field, and directions in which it slides are pinned. That can leave one cell's modulus a fifth too high. The moduli are Voigt's averages, an upper bound. Neighbours are counted within 1.32 times the cation's usual distance to its three nearest anions, and their means are over the cations. The mean bond length averages each kind of bond's median. The formation energy is from the elements' crystals and molecules, whose runs had their own cutoff and k-meshes, with no correction. The electrons' responses are plain r²SCAN's. The spectrum is of independent electrons on a finer mesh, with the empty bands raised by HSE06's shift. Tauc's line is fitted where α is 30,000 to 200,000 per cm, and no gap is given where it ends well below the cells' lowest transitions. The index is at 633 nm, from ε∞ in a finite field, with that spectrum's dispersion.", "check_against_measurements": {"summary": "Against measurements on dense films and bulk glasses of oxides and oxynitrides, this method's mean error, and its root-mean-square error in a change, were: density 1% low and 5% (45 cases); Young's modulus 18% low and 21% (29 cases); index 1% high and 3% (34 cases); dielectric constant κ 3% low and 37% (76 cases); Tauc gap 13% low and 23% (31 cases, and 1 with no value). Over amorphous materials of all sorts, they were 1% high and 2% for 50 bond lengths, and 1% high and 13% for 53 coordination numbers. No formation energy or thermal conductivity was compared.", "properties": {"density": {"bar": "met", "least_change_taken_as_resolved": "12%"}, "Young's modulus": {"bar": "missed, with an error in a change of 21% (23% among films), against a bar of 11% and 64% for predicting no change", "least_change_taken_as_resolved": "26%"}, "refractive index": {"bar": "missed, with an error in a change of 4.1% among films, against a bar of 3.5% and 19% for predicting no change", "least_change_taken_as_resolved": "7%"}, "dielectric constant κ": {"bar": "missed, with an error in a change of 37% (45% among films), against a bar of 15% and 90% for predicting no change", "least_change_taken_as_resolved": "57%"}, "Tauc gap": {"bar": "missed, with an error in a change of 23%, against a bar of 9% and 39% for predicting no change", "least_change_taken_as_resolved": "26%"}, "mean bond length": {"bar": "missed, with an error in a change of 2.7% among films, against a bar of 2% and 22% for predicting no change", "least_change_taken_as_resolved": "4%"}, "mean coordination number": {"bar": "missed, with an error in a change of 13% (15% among films), against a bar of 10% and 69% for predicting no change", "least_change_taken_as_resolved": "17%"}}}, "caution": "Some of these results are doubtful; see the notes after them.", "atoms_in_the_cell": {"B": 9, "N": 35, "O": 25, "Si": 32}, "density_g_per_cm3": 2.512, "youngs_modulus_gpa": 121.996, "mean_coordination": 3.683, "mean_bond_length_angstrom": 1.652, "formation_energy_ev_per_atom": -1.674, "static_dielectric_constant": 5.516, "refractive_index": 1.76, "tauc_gap_ev": 4.638, "bulk_modulus_gpa": 78.133, "shear_modulus_gpa": 49.201, "electronic_dielectric_constant": 3.027, "hse06_gap_between_levels_at_gamma_ev": 3.411, "failures": [], "structure_from_the_learned_potential": {"cubic_cell_side_angstrom": 10.797, "positions_angstrom": {"B": [[3.587, 4.761, 0.878], [8.695, 5.827, 7.164], [5.397, 10.278, 9.589], [6.722, 4.579, 6.47], [3.332, 7.838, 0.121], [4.512, 1.176, 5.143], [9.656, 6.694, 5.276], [0.454, 6.475, 7.124], [9.253, 10.137, 4.381]], "N": [[0.564, 4.939, 9.928], [9.423, 9.823, 5.812], [0.08, 7.322, 5.914], [5.313, 9.469, 3.866], [0.669, 10.519, 10.314], [1.462, 5.084, 4.202], [5.151, 0.741, 10.259], [6.126, 2.641, 0.694], [5.772, 1.64, 4.534], [9.494, 5.837, 4.137], [6.407, 2.86, 8.733], [6.538, 9.525, 10.137], [1.533, 6.699, 7.918], [4.75, 9.828, 8.379], [7.362, 4.758, 10.563], [4.195, 8.696, 0.558], [2.241, 0.719, 7.844], [4.388, 4.179, 3.909], [7.07, 7.251, 4.217], [3.779, 9.33, 6.169], [7.104, 4.455, 5.071], [1.633, 0.309, 2.118], [4.838, 5.239, 1.038], [5.435, 3.932, 6.565], [8.505, 6.897, 6.243], [6.813, 9.356, 6.392], [4.307, 1.237, 6.565], [9.144, 3.287, 8.898], [8.039, 0.971, 9.826], [3.472, 0.55, 4.306], [2.406, 4.392, 0.997], [10.609, 4.176, 1.831], [7.545, 5.062, 7.596], [10.093, 5.527, 7.5], [6.838, 5.041, 2.554]], "O": [[2.526, 6.933, 10.486], [3.863, 1.612, 1.78], [0.593, 9.493, 7.724], [10.055, 3.152, 3.941], [6.052, 7.063, 10.192], [4.703, 6.852, 3.165], [8.664, 9.632, 8.387], [0.56, 8.73, 1.599], [10.382, 9.938, 3.627], [1.025, 2.37, 0.057], [2.142, 2.653, 3.384], [4.953, 5.005, 9.144], [6.584, 8.178, 1.761], [2.247, 9.08, 3.774], [0.135, 7.689, 10.052], [8.003, 10.602, 3.955], [5.661, 7.283, 6.704], [8.16, 1.066, 7.146], [8.238, 2.907, 2.019], [10.48, 1.171, 8.273], [3.487, 3.082, 8.344], [10.145, 1.349, 1.648], [2.52, 3.154, 5.891], [6.22, 0.354, 2.082], [9.135, 9.355, 0.162]], "Si": [[0.912, 3.956, 0.573], [2.782, 1.277, 2.919], [4.98, 3.683, 8.18], [7.587, 4.064, 8.998], [5.238, 8.853, 7.008], [0.001, 4.667, 3.586], [5.116, 5.313, 2.775], [7.048, 7.683, 5.857], [0.839, 0.099, 8.613], [1.022, 9.683, 2.839], [10.734, 9.029, 0.122], [2.968, 2.178, 7.095], [3.652, 9.653, 4.473], [1.226, 6.585, 9.516], [6.392, 0.16, 3.679], [2.588, 3.9, 4.36], [9.784, 2.767, 2.373], [5.799, 5.521, 10.428], [6.494, 1.795, 10.023], [5.668, 3.434, 4.891], [8.945, 1.608, 8.506], [10.311, 4.466, 8.765], [8.153, 10.237, 6.933], [5.255, 1.254, 1.134], [3.63, 10.628, 7.318], [7.725, 5.606, 3.953], [0.699, 0.955, 0.796], [10.623, 8.86, 6.493], [5.893, 7.982, 3.216], [5.841, 8.362, 0.335], [7.167, 3.853, 1.298], [8.108, 10.037, 9.908]]}}, "structure_relaxed_by_dft": {"cubic_cell_side_angstrom": 10.762, "positions_angstrom": {"B": [[3.562, 4.741, 0.848], [8.715, 5.792, 7.123], [5.364, 10.247, 9.563], [6.728, 4.561, 6.453], [3.321, 7.827, 0.146], [4.491, 1.164, 5.133], [9.648, 6.691, 5.231], [0.506, 6.436, 7.062], [9.21, 10.101, 4.364]], "N": [[0.598, 4.914, 9.888], [9.391, 9.784, 5.79], [0.104, 7.298, 5.872], [5.288, 9.448, 3.854], [0.657, 10.473, 10.284], [1.437, 5.077, 4.212], [5.118, 0.755, 10.209], [6.084, 2.654, 0.691], [5.742, 1.639, 4.519], [9.464, 5.836, 4.09], [6.403, 2.867, 8.705], [6.509, 9.514, 10.116], [1.574, 6.656, 7.875], [4.709, 9.767, 8.372], [7.347, 4.759, 10.536], [4.18, 8.69, 0.581], [2.232, 0.726, 7.839], [4.361, 4.179, 3.905], [7.036, 7.227, 4.215], [3.765, 9.289, 6.153], [7.095, 4.439, 5.048], [1.621, 0.293, 2.114], [4.804, 5.241, 1.02], [5.431, 3.923, 6.547], [8.506, 6.861, 6.21], [6.785, 9.308, 6.389], [4.292, 1.232, 6.556], [9.128, 3.28, 8.864], [8.009, 0.972, 9.793], [3.447, 0.542, 4.309], [2.401, 4.345, 1.078], [10.564, 4.16, 1.821], [7.548, 5.057, 7.566], [10.112, 5.47, 7.426], [6.792, 5.04, 2.542]], "O": [[2.534, 6.911, 10.461], [3.834, 1.621, 1.783], [0.606, 9.469, 7.697], [10.014, 3.135, 3.939], [6.034, 7.063, 10.158], [4.668, 6.847, 3.152], [8.64, 9.601, 8.366], [0.561, 8.674, 1.586], [10.339, 9.891, 3.607], [1.014, 2.359, 0.048], [2.114, 2.64, 3.396], [4.949, 5.014, 9.1], [6.574, 8.15, 1.763], [2.236, 9.026, 3.761], [0.14, 7.653, 9.989], [7.968, 10.574, 3.928], [5.643, 7.23, 6.708], [8.113, 1.065, 7.114], [8.192, 2.908, 2.024], [10.443, 1.176, 8.234], [3.477, 3.088, 8.338], [10.093, 1.334, 1.641], [2.512, 3.148, 5.888], [6.189, 0.357, 2.054], [9.096, 9.303, 0.172]], "Si": [[0.92, 3.946, 0.575], [2.76, 1.267, 2.923], [4.97, 3.682, 8.154], [7.588, 4.074, 8.97], [5.211, 8.797, 7.005], [10.748, 4.66, 3.57], [5.072, 5.306, 2.764], [7.036, 7.638, 5.86], [0.828, 0.103, 8.589], [1.011, 9.63, 2.829], [10.693, 8.978, 0.112], [2.962, 2.175, 7.093], [3.632, 9.614, 4.461], [1.248, 6.549, 9.471], [6.357, 0.168, 3.655], [2.569, 3.897, 4.356], [9.74, 2.755, 2.368], [5.788, 5.522, 10.391], [6.471, 1.799, 9.99], [5.653, 3.431, 4.875], [8.905, 1.614, 8.469], [10.336, 4.417, 8.698], [8.122, 10.2, 6.913], [5.216, 1.265, 1.118], [3.614, 10.591, 7.3], [7.703, 5.595, 3.93], [0.69, 0.948, 0.795], [10.619, 8.836, 6.451], [5.872, 7.964, 3.215], [5.821, 8.354, 0.347], [7.133, 3.857, 1.293], [8.078, 10.007, 9.886]]}}, "notes_on_the_results": {"known_limit": "Over the 5 cells of amorphous Si₇₈B₂₂ oxynitride with 58% N, 10 of the 45 B atoms have only two neighbours. The learned potential's fast quench often leaves such atoms, so boron's coordination here, and the properties that depend on it, needn't be a real glass's."}, "run_times": ["melt and quench on the learned potential PET-MAD-S 1.6 (with VASP's single points, to correct its pressure), 6 runs (101 to 104 atoms): 7,670 to 7,921 s each on 4 vCPUs (AMD EPYC).", "r²SCAN+rVV10 relaxation in VASP, 6 runs (101 to 104 atoms): 178 to 5,125 s each on 16 vCPUs (AMD EPYC, Intel Xeon).", "r²SCAN response to a field in VASP, 3 runs (101 atoms): 1,124 to 1,240 s each on 16 vCPUs (AMD EPYC).", "r²SCAN+rVV10 force constants in VASP, 3 runs (101 atoms): 492 to 646 s each on 16 vCPUs (AMD EPYC).", "r²SCAN+rVV10 elastic constants in VASP, 5 runs (101 to 104 atoms): 832 to 1,029 s each on 16 vCPUs (AMD EPYC).", "HSE06 levels in VASP, 3 runs (101 atoms): 112 to 142 s each on 16 vCPUs (AMD EPYC, Intel Xeon).", "r²SCAN optical spectrum in VASP, 3 runs (101 atoms): 371 to 640 s each on 16 vCPUs (AMD EPYC, Intel Xeon)."]}